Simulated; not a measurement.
{"formula": "ScMnPdPt", "space_group": "Pmmm", "property": "Bader charges", "method": {"name": "r²SCAN, with Bader's analysis of the density", "program": "our DFT code", "known_error": "In our tests on over 100 crystals, our DFT code's and VASP's mean charges of an element differed by 0.01 e in the median, and by about 0.3 e at most, in perchlorates, where our DFT code's match a calculation with all the electrons."}, "notes": ["A Bader charge is not an oxidation state: in a salt it's usually smaller, and in an alloy it also counts how the atoms share the space.", "Our own script averages the atoms' charges, and gives any maximum of the density on a bond between two like atoms of a non-metal or metalloid to those atoms.", "Electrons between the atoms, as in an electride, count as an atom's unless the density has a maximum there.", "The values leave out spin–orbit coupling.", "The remaining notes are on the crystal's structure and ground state.", "r²SCAN can give a metal moments that are too large, or that the real one lacks, and can choose the wrong order."], "structure": {"cell": {"a": 3.539, "b": 4.257, "c": 4.269}, "sites": [["Sc", "1a", 0, 0, 0], ["Mn", "1g", 0, 0.5, 0.5], ["Pd", "1f", 0.5, 0.5, 0], ["Pt", "1d", 0.5, 0, 0.5]], "relaxed_in": "r²SCAN", "starting_structure": "a calculated one from the Alexandria database"}, "values": {"mean_charges_e": {"Sc": 1.66, "Mn": 0.77, "Pd": -0.95, "Pt": -1.48}, "mean_basin_volumes_Å3": {"Sc": 9.8, "Mn": 11.9, "Pd": 19.7, "Pt": 23.0}}, "ground_state": {"method": "r²SCAN", "program": "our DFT code", "energy_above_hull_meV_per_atom": 37, "magnetic_order": "antiferromagnetic"}, "run_times": {"this_property": ["Our DFT code, r²SCAN single point with Bader charges (8 atoms, 700 k-points, spin-polarised): 25 s on 16 vCPUs (AMD EPYC)."]}}